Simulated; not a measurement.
{"formula": "La2MgTiO6", "space_group": "P2_1/c", "property": "orbital make-up of the electronic states", "method": {"name": "r²SCAN, with Löwdin's projections of the states", "program": "our DFT code", "known_error": "In our tests on 61 crystals, our DFT code and VASP agreed within 0.05 eV on a centre and 1 point on a share nine times in ten, but another choice of orbitals often changes a share by 10 to 60% of itself, and typically moves a centre by 0.1 eV, or by 0.3 for an early metal's d and 0.7 for a metal's p."}, "notes": ["Our DFT code projects the states on free atoms' orbitals, made orthogonal by Löwdin's method, and our own script averages over energy, so counts and shares are approximate.", "A shell's centre is the mean energy of the middle 80% of its filled states, over all its element's atoms, and its marks are the means around their 10% and 90% points. Its count includes its share of the bonds, so a formally empty shell has one too.", "What a shell has below the lowest energy that is counted, as in the 2s bands of N, O and F, is left out, so its count can be short.", "Energies are from the valence-band top, and states are counted down to −12 eV. A shell may have gaps between its marks, so its centre is a mean and needn't be a level. Weight in a distant band can pull a mark far out, and the centre too.", "The shares of the highest filled and the lowest empty state are means over any states that are degenerate with them. Those within 0.3 eV can differ, since a flatter band nearby can outweigh that state.", "The rest of the states lies in shells that aren't named, such as most elements' outer s, or in no orbital, as between the atoms. Most metals' empty p shells aren't projected on, so their neighbours' counts and shares take in part of that weight.", "The d shell of La is wide enough to take in part of the neighbours' states, so its weight in the filled states can be too high.", "The f shell of La is empty in the free atom, so its count is mixed in from other states, and its weight in the filled states depends much on the projection.", "r²SCAN puts the empty f levels of La too low, so their share of the lowest empty states can be too high.", "The remaining notes are on the crystal's structure and ground state.", "In a wide-gap oxide of Ti, V, Nb, Ta, Mo or W, the gap in r²SCAN is typically 0 to 15% below the measured edge of absorption, by our tests."], "values": {"filled_shells": {"La 5d": {"electrons_per_atom": 1.1, "centre_eV": -2.38, "lower_mark_eV": -3.7, "upper_mark_eV": -0.8}, "La 4f": {"electrons_per_atom": 0.2, "centre_eV": -1.41, "lower_mark_eV": -3.1, "upper_mark_eV": -0.4}, "Ti 3d": {"electrons_per_atom": 1.9, "centre_eV": -2.81, "lower_mark_eV": -3.8, "upper_mark_eV": -1.7}, "O 2p": {"electrons_per_atom": 4.9, "centre_eV": -1.78, "lower_mark_eV": -3.4, "upper_mark_eV": -0.4}}, "shares_within_0.3_eV_of_the_valence_band_top_percent": {"O 2p": 93, "La 5d": 2, "La 4f": 1, "Ti 3d": 1, "the rest": 3}, "shares_within_0.3_eV_of_the_conduction_band_bottom_percent": {"Ti 3d": 73, "O 2p": 11, "La 5d": 7, "La 4f": 7, "the rest": 2}, "shares_of_the_highest_filled_state_percent": {"O 2p": 96, "La 5d": 1, "La 4f": 1, "the rest": 2}, "shares_of_the_lowest_empty_state_percent": {"Ti 3d": 73, "La 4f": 9, "O 2p": 9, "La 5d": 6, "the rest": 3}}, "structure": {"cell": {"a": 5.558, "b": 5.588, "c": 9.624, "beta": 125.19}, "sites": [["La", "4e", 0.2562, 0.0323, 0.7495], ["Mg", "2a", 0, 0, 0], ["Ti", "2d", 0.5, 0, 0.5], ["O", "4e", 0.1795, 0.0172, 0.257], ["O", "4e", 0.2632, 0.7084, 0.0403], ["O", "4e", 0.3342, 0.221, 0.042]], "relaxed_in": "r²SCAN", "starting_structure": "a measured one from the Crystallography Open Database"}, "ground_state": {"method": "r²SCAN", "program": "our DFT code", "energy_above_hull_meV_per_atom": 0, "magnetic_order": "none"}, "run_times": {"this_property": ["Our DFT code, r²SCAN single point with density of states (20 atoms, 100 k-points, 700-point k-mesh for the density of states): 43 s on 16 vCPUs (AMD EPYC)."]}}